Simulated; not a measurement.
{"material": "amorphous W₈₀Si₂₀", "nominal_atomic_percent": {"Si": 20.0, "W": 80.0}, "how_its_cells_were_made": "The learned potential PET-MAD-S 1.6 cooled 6 melts of about 100 atoms (starting temperature 3100 to 3500 K) at 34 to 38 K/ps, with its pressure corrected to DFT's, to 45% of their starting temperature, and then to 300 K in a few ps. VASP, in r²SCAN at one k-point, without spin, then relaxed each glass's atoms and volume at 0 K. So fast a quench leaves more disorder than a real glass has, and the composition may really crystallise or unmix.", "cell": "Number 6 of 6. One cell's values scatter about the glass's.", "atoms_in_the_cell": {"Si": 20, "W": 80}, "structure": {"method": "A learned potential's quench, relaxed in r²SCAN by VASP.", "cubic_cell_side_angstrom": 11.58, "positions_angstrom": {"Si": [[8.21, 5.42, 1.87], [8.41, 5.92, 6.98], [2.52, 8.96, 9.46], [2.69, 1.12, 8.67], [3.87, 4.78, 2.29], [2.29, 2.6, 4.55], [0.6, 10.39, 4.22], [6.46, 0.33, 8.28], [8.8, 10.88, 5.05], [5.52, 3.4, 6.28], [5.95, 1.51, 1.16], [10.38, 0.47, 9.02], [6.78, 9.68, 0.46], [0.28, 4.12, 10.35], [9.42, 9.45, 0.4], [1.72, 9.73, 6.87], [11.09, 6.47, 9.78], [1.9, 1.88, 1.71], [5.06, 10.52, 3.79], [5.49, 8.34, 6.99]], "W": [[5.82, 6.78, 9.17], [0.22, 1.3, 3.86], [1.01, 8.04, 4.98], [0.53, 7.94, 8.07], [8.21, 0.34, 1.06], [0.42, 8.74, 10.85], [6.75, 6.95, 0.11], [3.1, 7.62, 7.41], [10.49, 4.51, 0.91], [1.12, 4.12, 2.9], [8.37, 6.19, 4.43], [0.3, 2.36, 8.3], [8.09, 4.66, 10.8], [1.1, 1.59, 10.84], [10.27, 1.18, 6.35], [4.03, 4.48, 4.65], [2.64, 8.59, 0.66], [2.59, 3.59, 9.43], [2.67, 11.04, 10.87], [8.56, 6.84, 9.22], [1.27, 11.04, 1.59], [8.63, 10.98, 7.52], [8.94, 3.72, 5.95], [9.7, 6.97, 0.22], [9.78, 8.61, 4.3], [2.85, 0.28, 3.65], [10.84, 1.84, 1.56], [6.17, 5.91, 5.96], [3.99, 7.17, 4.93], [2.37, 6.67, 2.82], [6.38, 1.14, 3.66], [2.73, 3.09, 6.88], [4.99, 2.3, 8.54], [8.59, 2.15, 8.45], [4.19, 6.37, 0.43], [0.96, 5.17, 7.95], [4.35, 1.09, 5.7], [9.87, 9.17, 9.3], [6.34, 10.61, 6.07], [5.96, 4.11, 1.07], [9.97, 4.46, 8.36], [6.98, 3.81, 3.89], [9.03, 1.56, 3.86], [8.29, 11.3, 10.15], [0.88, 6.27, 0.61], [8.25, 7.98, 2.22], [5.0, 4.54, 10.22], [10.17, 10.84, 2.67], [4.76, 8.86, 10.67], [3.96, 2.03, 11.25], [1.56, 0.62, 6.26], [6.94, 4.31, 8.25], [6.84, 9.3, 8.95], [4.18, 2.43, 2.69], [1.67, 5.49, 5.41], [7.43, 10.36, 2.98], [11.0, 6.36, 3.17], [6.94, 2.27, 10.54], [0.01, 3.39, 5.77], [2.43, 4.09, 0.43], [8.23, 8.39, 6.71], [9.89, 2.36, 10.74], [2.76, 9.25, 3.25], [4.08, 5.17, 7.61], [3.74, 9.84, 5.68], [7.27, 1.69, 6.2], [4.17, 10.67, 8.24], [0.07, 8.65, 2.07], [0.86, 10.88, 8.83], [5.57, 11.54, 10.57], [9.95, 4.01, 3.49], [4.35, 10.98, 1.38], [5.88, 6.16, 2.97], [2.51, 6.41, 9.98], [10.76, 9.74, 6.55], [8.26, 2.88, 1.52], [6.53, 8.37, 4.56], [10.95, 11.22, 11.38], [5.12, 8.48, 2.13], [10.74, 6.53, 6.22]]}}, "density": {"method": "The volume that VASP's r²SCAN gave after the learned potential's quench.", "known_error": "Against 31 measured amorphous metals it was 3% high on average, and its root-mean-square error in a change was 9%.", "g_per_cm3": 16.3}, "resistivity": {"method": "Calculated by the Kubo–Greenwood formula, in r²SCAN without spin, by our plane-wave PAW DFT code, at 500 eV on a shifted 3×3×3 mesh. The formula's delta function is broadened to a half-width of 0.1 eV at 1/e of its height. The conductivity is averaged over the axes. The structure is VASP's relaxed one, with no thermal motion, so the temperature enters only by the Fermi function. Spin–orbit coupling, localisation beyond the cell, and a real sample's impurities, voids and surfaces are left out.", "known_error": "It narrowly missed our bar on 93 measured amorphous metals with under 40% of Mn, Fe and Co. It was about 10% low on average, and the root-mean-square error of the logarithm was 26% (32% among films), against 53% for one constant. By a split made afterwards, the 71 that are based on transition metals give 21% against 28%, with 83% of clearly different pairs in the right order, where our bar is 85%. All ten that measure over 300 µΩ cm came out at 0.4 to 0.7 of that. Only one of the 93 held nitrogen, and none was a boride or phosphide of an early transition metal.", "cautions": ["Some of these results are doubtful; see the notes after them."], "at_300_k_microohm_cm": 164.0, "at_other_broadenings_microohm_cm": {"0.05 eV": 173.0, "0.2 eV": 159.0, "0.4 eV": 151.0}, "notes_on_the_results": {"cautions": ["In this cell, the program found no broadening at which the conductivity is level at 300 K.", "Among the checked alloys that were calculated at 100 to 200 µΩ cm, one constant did as well as this method (22%), so a small difference from another such alloy may not be real."]}}, "density_of_states": {"method": "Our sums over the same levels, in r²SCAN without spin, by our plane-wave PAW DFT code, each broadened by exp(−x²/s²) with s = 0.15 eV, and counting both spins.", "known_error": "It wasn't checked against measurements. A measured Sommerfeld coefficient is larger than the bare one, by the electrons' coupling to vibrations and spins.", "at_the_fermi_level_per_ev_and_atom": 0.56}, "run_times": ["r²SCAN ground state and Kubo–Greenwood sums in our DFT code (100 atoms): 256 s on 16 vCPUs (AMD EPYC)."]}